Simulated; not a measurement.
{"reaction": "Zn(acac)2(NCMe) → Zn(acac)2 + MeCN", "what": "Loss of NCMe from (acetonitrile)bis(acetylacetonato)zinc as a neutral molecule, in the gas", "ligands": {"acac": "acetylacetonato", "NCMe": "acetonitrile"}, "about": "Each species is calculated as one uncharged molecule in vacuum, in its lowest form found, whatever its form in a real solid, liquid or vapour. Molecules are chosen to fill series, and some have never been made.", "series": ["Loss of L from Zn(acac)2L as a neutral molecule, in the gas", "Loss of NCMe from Zn(NCMe)Z2 as a neutral molecule, in the gas"], "method": {"program": "The DFT code, in Gaussian basis sets, with all electrons and scalar relativity (X2C).", "structures": "Shapes, conformers and spins were searched with the learned potential OrbMol-v2. The lowest few of each spin were then relaxed in PBE0-D3(BJ), which also gave the harmonic vibrations. That used x2c-TZVPPall on C and H, and the energies' basis on other atoms.", "energies": "Single points on those structures, each with a search for lower electronic states, in x2c-TZVPPall (quadruple zeta from K on) with added diffuse functions, and with no counterpoise correction. Open shells are unrestricted, and so is a singlet where that lowers it. Each species has the spin that is lowest in ωB97M-V, which is the main method. ωB97M(2) is a double hybrid.", "CCSD(T)": "On restricted Hartree–Fock orbitals, in x2c-TZVPPall, plus MP2's change on going to x2c-QZVPPall with added diffuse functions. Hf to Hg instead have cc-pwCVTZ-PP and cc-pwCVQZ-PP, with core potentials. The valence is correlated, with any shells just under it, and the rest is frozen. It isn't extrapolated to a complete basis.", "thermal_terms": "An ideal gas at 1 bar, of rigid rotors with PBE0-D3(BJ)'s unscaled harmonic vibrations. The entropy of modes under about 100 cm⁻¹ is damped by Grimme's formula. Only one conformer counts, so entropies and free energies of floppy molecules are rough. All the methods share these terms, and the spin–orbit shift.", "charges_and_bond_orders": "Intrinsic charges and spin populations come from the DFT code's own form of intrinsic atomic orbitals, and bond orders are Wiberg–Mayer indices in similar orbitals.", "spin_orbit_coupling": "Only degenerate radicals' first-order lowering is counted, from their PBE0 orbitals, or for a free atom from the DFT code's built-in PBE atom."}, "check_against_measurements": "This reaction counts as unchecked, as the check had too few cases like it. On 25 measured binding enthalpies of neutral ligands (mostly CO on transition metals, and amines and ethers on group 13), ωB97M-V is off by a mean of 13 kJ/mol (12%), and misses the marks that were set beforehand.", "check_of_the_search": "Of 139 random reactions that were searched again, with 2.5 times the effort and other random starts, 0 of 263 species and 2 of 32 saddles came out over 4 kJ/mol lower. The largest fall in a barrier was 41 kJ/mol (13%). The reaction enthalpies moved by a mean of 0.1 kJ/mol (0.04%). That leaves out 1 whose repeat hadn't ended.", "products_less_reactants": {"enthalpy_at_298_K_kJ_per_mol": {"ωB97M-V": 21.9, "PBE0-D3(BJ)": 22.7, "r²SCAN-D4": 21.2, "ωB97M(2)": 21.3, "CCSD(T)": 23.3}, "agreement": "The 5 values agree on its sign. They span 2 kJ/mol, or 9% of ωB97M-V's.", "its_parts_kJ_per_mol": {"ωB97M-V electronic energy": 27.2, "spin–orbit shift": 0.0, "PBE0-D3(BJ) zero-point energy": -3.1, "heating to 298 K": -2.2}, "PBE0-D3(BJ)_entropy_at_298_K_J_per_mol_K": 123, "ωB97M-V_Gibbs_energy_at_1_bar_kJ_per_mol": {"298 K": -15, "500 K": -43, "700 K": -71}, "D3(BJ)_dispersion's_part_of_PBE0's_value_kJ_per_mol": 15.7}, "the_broken_bond_in_PBE0-D3(BJ)": {"ligand": "NCMe", "binds": "not bonded to the centre", "distances_Å": {"Zn–N": 4.992}, "bond_order": 0.0, "ligand's_intrinsic_charge_e": -0.01, "ligand's_Bader_charge_e": -0.01, "electronic_energy_to_part_the_unrelaxed_fragments_kJ_per_mol": 29, "their_relaxation_afterwards_kJ_per_mol": {"the rest": -1, "the ligand": 0}}, "ceilings_on_the_rate": {"method": "A rough ceiling, as no path was searched: the equilibrium constant, times the rate at which the two products would rejoin if every collision of hard spheres 5 Å across did so, and at most kT/h. A barrier to rejoining, a change of spin or the need to line up makes the real rate lower, perhaps by powers of ten. It's the forward rate alone, in the high-pressure limit, so a small molecule at a reactor's pressure can be far slower, and a surface far faster. The rates aren't checked against measurements, and an error of 10 kJ/mol changes one 8-fold at 300 °C. The methods share their entropies, whose error can be tenfold too, and isn't in the spread.", "200 °C": "In every method it's at the cap that kT/h sets, 10^13.0 per s, so the energies don't limit it.", "300 °C": "In every method it's at the cap that kT/h sets, 10^13.1 per s, so the energies don't limit it.", "400 °C": "In every method it's at the cap that kT/h sets, 10^13.1 per s, so the energies don't limit it."}, "species": [{"species": "Zn(acac)2(NCMe)", "name": "(acetonitrile)bis(acetylacetonato)zinc", "formula": "C12H17NO4Zn", "spin": "singlet", "starts_relaxed": {"by the learned potential": 48, "by DFT, until clearly higher": 4}, "in_PBE0-D3(BJ)": {"bonds_to_the_centre": [{"ligand": "acac", "count": 1, "binds": "by 2 of its 2 possible donor atoms", "distances_Å": {"Zn–O": [1.932, 1.95]}, "sum_of_those_bonds'_orders": 0.42, "ligand's_intrinsic_charge_e": -0.75}, {"ligand": "acac", "count": 1, "binds": "by 2 of its 2 possible donor atoms", "distances_Å": {"Zn–O": [1.933, 1.934]}, "sum_of_those_bonds'_orders": 0.43, "ligand's_intrinsic_charge_e": -0.77}, {"ligand": "NCMe", "count": 1, "binds": "not bonded to the centre", "distances_Å": {"Zn–N": 4.992}, "bond_order": 0.0, "ligand's_intrinsic_charge_e": -0.01}], "angles_degrees": {"O–Zn–O": [97, 113, 115, 118]}, "centre's_charge_e": {"intrinsic": 1.53, "Bader": 1.38}, "dipole_moment_D": 3.79, "highest_filled_level_eV": -6.76, "orbital_gap_eV": 5.3, "zero_point_energy_kJ_per_mol": 714.8, "entropy_at_298_K_J_per_mol_K": 675, "strongest_harmonic_infrared_bands_[cm⁻¹,km/mol]": [[1447, 493], [1474, 160], [1506, 335], [1575, 925], [1641, 1169]], "atoms_Å": "Zn 0.000 0.000 0.000; C -3.179 -0.847 -2.628; C -2.234 -0.081 -1.751; O -1.355 -0.783 -1.163; C -2.381 1.305 -1.645; C -1.587 2.168 -0.878; C -1.896 3.634 -0.885; O -0.604 1.828 -0.155; H -3.686 -1.605 -2.028; H -2.605 -1.372 -3.393; H -3.918 -0.209 -3.106; H -3.184 1.755 -2.211; H -2.091 3.960 0.139; H -2.748 3.881 -1.514; H -1.016 4.179 -1.231; C 3.979 -1.276 -0.381; C 2.635 -1.002 0.214; O 1.811 -0.408 -0.542; C 2.373 -1.434 1.525; C 1.170 -1.297 2.218; C 1.079 -1.808 3.624; O 0.101 -0.771 1.770; H 4.294 -0.423 -0.980; H 4.727 -1.505 0.376; H 3.882 -2.138 -1.047; H 3.185 -1.919 2.046; H 0.837 -0.976 4.288; H 0.255 -2.521 3.696; H 2.000 -2.281 3.959; C -0.020 -3.738 -0.465; C 1.295 -3.973 -1.023; N 2.340 -4.160 -1.463; H 0.073 -3.417 0.573; H -0.610 -4.653 -0.502; H -0.536 -2.954 -1.022"}}, {"species": "Zn(acac)2", "name": "bis(acetylacetonato)zinc", "formula": "C10H14O4Zn", "spin": "singlet", "starts_relaxed": {"by the learned potential": 32, "by DFT, until clearly higher": 1}, "in_PBE0-D3(BJ)": {"bonds_to_the_centre": [{"ligand": "acac", "count": 2, "binds": "by 2 of its 2 possible donor atoms", "distances_Å": {"Zn–O": [1.937, 1.938]}, "sum_of_those_bonds'_orders": 0.42, "ligand's_intrinsic_charge_e": -0.77}], "angles_degrees": {"O–Zn–O": [97, 116]}, "centre's_charge_e": {"intrinsic": 1.53, "Bader": 1.39}, "dipole_moment_D": 0.0, "highest_filled_level_eV": -6.66, "orbital_gap_eV": 5.4, "zero_point_energy_kJ_per_mol": 592.5, "entropy_at_298_K_J_per_mol_K": 556, "strongest_harmonic_infrared_bands_[cm⁻¹,km/mol]": [[1449, 467], [1474, 150], [1509, 410], [1575, 941], [1645, 1249]], "atoms_Å": "Zn 0.000 0.000 0.000; C -3.290 -1.869 1.816; C -2.188 -0.886 1.556; O -1.479 -1.131 0.536; C -2.027 0.196 2.430; C -1.056 1.200 2.333; C -1.033 2.287 3.365; O -0.166 1.290 1.436; H -2.858 -2.865 1.930; H -3.947 -1.903 0.944; H -3.874 -1.622 2.700; H -2.718 0.263 3.258; H -1.147 3.251 2.867; H -1.812 2.171 4.115; H -0.056 2.292 3.852; C 3.704 -1.571 -1.196; C 2.396 -0.840 -1.245; O 1.721 -0.873 -0.173; C 2.026 -0.195 -2.431; C 0.846 0.528 -2.646; C 0.616 1.155 -3.988; O -0.078 0.715 -1.800; H 4.316 -1.150 -0.395; H 3.518 -2.616 -0.940; H 4.250 -1.519 -2.135; H 2.716 -0.262 -3.259; H 0.484 2.231 -3.859; H 1.431 0.969 -4.685; H -0.316 0.767 -4.406"}}, {"species": "MeCN", "name": "acetonitrile", "formula": "C2H3N", "smiles": "CC#N", "spin": "singlet"}], "notes_on_the_results": {"remarks": ["In the lowest form found, NCMe is only loosely held, over 1.3 times the sum of the covalent radii from the centre."]}, "run_times": ["search over shapes, conformers and spins, with the learned potential OrbMol-v2, 3 runs (6 to 35 atoms): 12 to 262 s each on 4 vCPUs (AMD EPYC, Intel Xeon).", "PBE0-D3(BJ) relaxations and vibrations, in the DFT code, 2 runs (29 to 35 atoms): 352 to 833 s each on 16 vCPUs (AMD EPYC).", "single points in four functionals, with PBE0's charges and bond orders, in the DFT code, 2 runs (29 to 35 atoms): 192 to 295 s each on 16 vCPUs (AMD EPYC).", "PBE0-D3(BJ) relaxations and vibrations, in the DFT code (6 atoms): 22 s on 4 vCPUs (AMD EPYC).", "single points in four functionals, with PBE0's charges and bond orders, in the DFT code (6 atoms): 14 s on 4 vCPUs (AMD EPYC).", "CCSD(T) in a triple-zeta basis, and MP2 in a quadruple-zeta one, in the DFT code, 2 runs (29 to 35 atoms): 56 to 146 s each on one H200.", "CCSD(T) in a triple-zeta basis, and MP2 in a quadruple-zeta one, in the DFT code (6 atoms): 6 s on 4 vCPUs (AMD EPYC).", "PBE0-D3(BJ) single points of the two unrelaxed fragments, in the DFT code (29 atoms): 29 s on 16 vCPUs (AMD EPYC)."]}